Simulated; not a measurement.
{"subject": "Segregation of Al in place of Ni to the Σ3 (112)[1-10] symmetric tilt boundary of NiAl (CsCl type)", "series": ["Guests in place of Ni at the Σ3 (112)[1-10] symmetric tilt boundary of NiAl (CsCl type), in which the guest changes", "Al in place of Ni at the grain boundaries of NiAl (CsCl type), in which the boundary changes"], "method": "Plane-wave PAW r²SCAN, at a cutoff of 480 eV, with no spin–orbit coupling, zero-point energy or entropy. The periodic cell has 176 sites and one guest for every 0.80 nm² of the boundary, 9.5 Å from its images. Its size is fixed, and its second boundary, whose atoms are held, is 13.0 Å away. The learned potential PET-MAD proposed forms at the boundary from 33 starts. r²SCAN relaxed 4 of those forms, mostly the likeliest to be lowest. The perfect crystal, in a cell of 128 sites, was searched likewise. A guest beside a vacancy wasn't tried, and a large one may lie lower there. Relaxations ran to 0.015 eV/Å, looser than the program's default, on 5 k-points with a Gaussian smearing of 0.25 eV. Each energy is a single point on 29 k-points, at a smearing of 0.15 eV, with a search for lower electronic states, extrapolated to no smearing. In those the program solves a few k-points and interpolates to the rest, which isn't its default, and the search's trials take a coarser mesh. The other cells' meshes are about as dense. The other methods are such single points on r²SCAN's lowest structures, scaled to their own volume of NiAl: PBEsol (360 eV, lengths × 0.9993) and RPBE (360 eV, lengths × 1.0186). Neighbours are an element's atoms up to 1.25 times as far as its nearest. A Bader charge is left out where the program warned that the basins are ill-defined. A segregation energy is a form's energy less that of the guest's lowest form in the perfect crystal, so a negative one means that the boundary binds it. Whether the guest would dissolve or precipitate isn't tested.", "known_errors": "In our tests on 6 cases in conducting compounds, twice the area moved the lowest segregation energy by 0.03 eV on average (3% of the mean size, and at most 0.05 eV), and the change in the work of separation by 0.02 eV on average (2% of the mean size, and at most 0.03 eV). Harder searches on other potentials found a form over 0.05 eV lower, in the bulk or at the boundary, in 1 of 20 random cases, and on the faces in 1 of 20. The wider cells were of NiAl, RuAl and TiN, the searches were in those, ZrN and TaN, and neither had a silicide or an antisite.", "lab_check": "Too few measurements could be compared to pass or fail our segregation energies in conducting compounds. Against the only one, a loosely measured free energy in NiAl, r²SCAN bound the guest too strongly, by 438% of the measured size.", "clean_boundary": {"method": "r²SCAN", "crystal": "CsCl type", "sigma": 3, "disorientation_deg": 60.0, "energy_J_m2": 0.427, "excess_volume_A": 0.12, "work_of_separation_J_m2": 3.9, "roomiest_hole_radius_A": 1.81, "roomiest_hole_radius_in_the_bulk_A": 1.6, "repeat_in_coincidence_cells": 1, "found_by": "A search of 1,011 trials on interatomic potentials, ranked by the learned PET-MAD, varied the grains' slide, the boundary's number of atoms and its repeat, at the crystal's composition. r²SCAN relaxed the lowest candidates, and this is the lowest of those that ended soundly, or the simplest that ties with it."}, "in_the_perfect_crystal": [{"form": "in place of Ni", "r²SCAN": {"site_without_the_guest": {"neighbours": "8 Al at a mean 2.48 Å and 6 Ni at a mean 2.86 Å", "Voronoi_volume_A3": 11.7}, "guest_to_neighbours_A": {"Al": [2.6, 2.6, 2.6, 2.6, 2.6, 2.6, 2.6, 2.6], "Ni": [2.8, 2.8, 2.8, 2.8, 2.8, 2.8]}, "guest_Voronoi_volume_A3": 12.7, "largest_move_of_the_host_A": 0.12, "guest_Bader_charge_e": 0.04}}], "at_the_boundary": [{"form": "in place of Ni, 1.3 Å from the plane", "such_places_per_nm2": 9.96, "r²SCAN": {"site_without_the_guest": {"neighbours": "7 Al at a mean 2.49 Å and 6 Ni at a mean 2.80 Å", "Voronoi_volume_A3": 12.0}, "guest_to_neighbours_A": {"Ni": [2.36, 2.69, 2.7, 2.89, 2.89, 2.89], "Al": [2.56, 2.62, 2.62, 2.63, 2.63, 2.66, 2.71]}, "guest_Voronoi_volume_A3": 12.9, "largest_move_of_the_host_A": 0.18, "segregation_energy_eV": -0.5}}, {"form": "in place of Ni, on the plane (the roomiest site)", "such_places_per_nm2": 4.98, "r²SCAN": {"site_without_the_guest": {"neighbours": "8 Al at a mean 2.52 Å and 6 Ni at a mean 2.88 Å", "Voronoi_volume_A3": 12.3}, "guest_to_neighbours_A": {"Al": [2.51, 2.64, 2.64, 2.67, 2.71, 2.71, 2.71, 2.71], "Ni": [2.71, 2.72, 2.72, 2.72, 2.91, 2.91]}, "guest_Voronoi_volume_A3": 13.2, "largest_move_of_the_host_A": 0.17, "segregation_energy_eV": -0.21}}, {"form": "in place of Ni, 2.4 Å from the plane", "such_places_per_nm2": 9.96, "r²SCAN": {"site_without_the_guest": {"neighbours": "8 Al at a mean 2.48 Å and 6 Ni at a mean 2.88 Å", "Voronoi_volume_A3": 11.8}, "guest_to_neighbours_A": {"Al": [2.55, 2.57, 2.57, 2.6, 2.61, 2.61, 2.61, 2.65], "Ni": [2.71, 2.71, 2.82, 2.85, 2.88, 2.88]}, "guest_Voronoi_volume_A3": 12.7, "largest_move_of_the_host_A": 0.16, "segregation_energy_eV": 0.08}}, {"form": "in place of Ni, 3.6 Å from the plane (the tightest site)", "such_places_per_nm2": 9.96, "r²SCAN": {"site_without_the_guest": {"neighbours": "8 Al at a mean 2.47 Å and 6 Ni at a mean 2.86 Å", "Voronoi_volume_A3": 11.6}, "guest_to_neighbours_A": {"Al": [2.55, 2.57, 2.58, 2.59, 2.59, 2.6, 2.6, 2.6], "Ni": [2.75, 2.76, 2.76, 2.79, 2.86, 2.86]}, "guest_Voronoi_volume_A3": 12.6, "largest_move_of_the_host_A": 0.13, "segregation_energy_eV": 0.15}}], "lowest_form": {"segregation_energy_eV": {"r²SCAN": -0.5, "PBEsol": -0.5, "RPBE": -0.45}, "agreement": "The methods agree on the sign. In r²SCAN, PBEsol and RPBE the boundary binds the guest. They span 0.05 eV, or 10% of the largest."}, "cohesion": {"method": "The cell is parted at a weak cut, though not the weakest, by 13 Å of vacuum, with a dipole correction, and relaxed. The change in the work of separation is the guest's energy on the faces less that in its lowest form at the boundary (Rice and Wang's measure), so a positive one strengthens it and a negative one embrittles it. This is ideal brittle parting, with no plasticity, and it matters only as far as the guest gathers there. r²SCAN relaxed 3 of the potential's forms on the faces.", "lab_check": "Too few measurements could be compared to pass or fail our changes to cohesion in conducting compounds. r²SCAN had the right sign for 0 of 2 guests that mechanical tests find to strengthen NiAl's boundaries, or for 2 of 2 with the guest left where the cut finds it. No other compound was checked.", "with_the_guest_in_its_lowest_form_on_or_just_under_either_face": {"form": "1.1 Å beyond the outermost plane of a face that ends in Al and Ni, with one Ni site left empty on the other face", "r²SCAN": {"site_without_the_guest": {"neighbours": "5 Al at a mean 2.41 Å and 3 Ni at a mean 2.73 Å"}, "guest_to_neighbours_A": {"Ni": [2.36, 2.36, 2.48], "Al": [2.67, 2.93, 2.93]}, "largest_move_of_the_host_A": 0.16, "guest_Bader_charge_e": 1.15, "change_in_work_function_eV": 0.11, "segregation_energy_eV": -1.77}, "change_in_work_of_separation_eV_per_guest": {"r²SCAN": -1.27, "PBEsol": -1.31, "RPBE": -0.95}, "at_this_coverage": {"r²SCAN": {"J_m2": -0.25, "percent_of_the_clean_work": -6.5}}, "agreement": "The methods agree on the sign. In r²SCAN, PBEsol and RPBE it lowers the work of this parting, which may not be the easiest. They span 0.36 eV, or 27% of the largest."}, "with_the_guest_left_where_that_cut_finds_it": "the same form"}, "structure": {"about": "The lowest form at the boundary, relaxed in r²SCAN, in Å, from the guest outwards. The boundary is normal to z.", "cell": [[8.1, 4.96, 0.0], [-8.1, 4.96, 0.0], [0.0, 0.0, 25.951]], "atoms": "Al 0.00 0.00 0.00; Ni 0.00 -0.11 2.36; Al 0.00 2.55 -0.25; Al 2.10 0.78 -1.37; Al -2.10 0.78 -1.37; Al -2.14 -0.99 1.15; Al 2.14 -0.99 1.15; Al 0.00 -2.65 -0.23; Ni 1.98 1.50 1.04; Ni -1.99 1.50 1.04; Al 0.00 -0.93 -2.54; Ni 0.00 1.52 -2.45; Ni 1.99 -1.69 -1.24; Ni -1.99 -1.69 -1.24; Al 0.00 2.35 2.37; Al 0.00 -2.59 2.38; Ni -2.05 3.24 -1.29; Ni 2.05 3.24 -1.29; Ni -4.06 -0.05 -0.18; Ni 4.06 -0.05 -0.18; Al 2.03 0.70 3.47; Al -2.03 0.70 3.47; Ni 2.03 -3.44 1.08; Ni -2.03 -3.44 1.08; Ni 2.02 -0.08 -3.67; Ni -2.02 -0.08 -3.67; Ni 0.00 -3.41 -2.52; Ni 2.03 -1.78 3.47; Ni -2.03 -1.78 3.47; Al 4.06 2.39 -0.23; Al -4.06 2.39 -0.23; Ni 4.08 -0.09 2.37; Ni -4.08 -0.09 2.37; Al 0.00 -0.95 4.67; Al 0.00 4.05 -2.51; Al 2.02 2.40 -3.66; Al -2.02 2.40 -3.66; Al 4.04 -0.91 -2.49; Al -4.05 -0.91 -2.49; Al 0.00 0.74 -4.83; Ni 0.00 1.51 4.65; Al 2.02 -2.56 -3.66; Al -2.02 -2.56 -3.66; Ni 0.00 4.92 -0.19; Ni 4.08 1.57 -2.52; Ni -4.08 1.57 -2.52; Ni 2.02 3.19 3.43; Ni -2.02 3.19 3.43; Ni 0.00 -1.76 -4.84; Al 4.03 2.34 2.40; Al -4.04 2.34 2.40; Ni 0.00 4.87 2.33; Ni 0.00 -3.44 4.67; Ni 0.00 3.22 -4.83; Al 0.00 4.01 4.64; Ni -2.03 -0.13 5.82; Ni 2.03 -0.13 5.82; Al 6.07 -0.95 1.08; Al -6.07 -0.95 1.08; Al 4.06 -0.96 4.65; Al -4.06 -0.96 4.66; Al -6.07 0.74 -1.32; Al 6.07 0.74 -1.32; Al 4.05 0.74 -4.84; Al -4.05 0.74 -4.84; Ni 4.05 1.51 4.67; Ni -4.05 1.51 4.67; Al 2.03 -0.91 -5.99; Al -2.03 -0.91 -5.99; Al 0.00 -4.23 -4.85; Ni -4.04 -1.75 -4.81; Ni 4.04 -1.75 -4.81; Ni 2.02 1.58 -6.01; Ni -2.02 1.58 -6.01; Al 2.02 2.35 5.81; Al -2.02 2.35 5.81; Al 2.02 -2.61 5.82; Al -2.03 -2.61 5.82; Al 0.00 0.70 6.99; Al 6.09 0.70 3.48; Al -6.09 0.70 3.48; Ni 6.07 -0.08 -3.67; Ni -6.07 -0.08 -3.67; Ni 0.00 -0.09 -7.17; Ni 2.02 -3.38 -6.02; Ni -2.02 -3.38 -6.02; Ni 0.00 -1.79 6.98; Al 0.00 2.39 -7.18; Al 0.00 -2.57 -7.18; Ni 0.00 3.17 6.97; Al -4.05 0.70 7.00; Al 4.05 0.70 7.00; Al 0.00 -4.26 7.00; Ni 4.05 -0.08 -7.17; Ni -4.05 -0.08 -7.17; Ni 4.06 -1.79 6.97; Ni -4.06 -1.79 6.97; Ni 6.08 -0.13 5.83; Ni -6.08 -0.13 5.83; Al 2.03 -0.94 8.15; Al -2.03 -0.94 8.15; Ni 2.02 1.55 8.17; Ni -2.03 1.55 8.17; Al 4.05 2.39 -7.17; Al -4.05 2.39 -7.17; Al -6.07 -0.91 -5.99; Al 6.07 -0.91 -5.99; Al 2.03 0.73 -8.34; Al -2.03 0.73 -8.34; Ni 0.00 4.87 -7.17; Ni 2.03 -1.74 -8.32; Ni -2.03 -1.74 -8.32; Ni 2.03 -3.41 8.18; Ni -2.03 -3.41 8.18; Ni 2.03 3.22 -8.32; Ni -2.02 3.22 -8.32; Ni 0.00 -0.11 9.32; Al 0.00 -0.93 -9.52; Al 0.00 2.37 9.33; Ni 0.00 1.54 -9.54; Al 0.00 -2.59 9.34; Ni 0.00 -3.42 -9.54; Ni -4.05 -0.11 9.33; Ni 4.05 -0.11 9.33; Al 6.08 -0.94 8.15; Al -6.08 -0.94 8.15; Al 0.00 4.03 -9.52; Al -6.07 0.72 -8.34; Al 6.07 0.72 -8.34; Al -4.05 -0.93 -9.51; Al 4.05 -0.93 -9.51; Al -4.05 2.37 9.33; Al 4.05 2.37 9.33; Ni 4.05 1.54 -9.54; Ni -4.05 1.54 -9.54; Ni 0.00 4.85 9.33; Al -2.02 0.71 10.50; Al 2.02 0.71 10.50; Ni 2.03 -1.75 10.48; Ni -2.03 -1.75 10.48; Ni -2.02 -0.14 -10.64; Ni 2.03 -0.14 -10.64; Al -2.02 2.37 -10.59; Al 2.03 2.37 -10.59; Al -2.02 -2.59 -10.59; Al 2.03 -2.59 -10.59; Ni -2.02 3.21 10.48; Ni 2.02 3.21 10.48; Al 0.00 -0.94 11.67; Ni 0.00 1.53 11.70; Al 0.00 0.72 -11.90; Ni 0.00 -1.75 -11.90; Al -6.07 0.71 10.50; Al 6.07 0.71 10.50; Ni 0.00 -3.43 11.71; Ni -6.07 -0.14 -10.64; Ni 6.08 -0.14 -10.64; Ni 0.00 3.21 -11.90; Al 0.00 4.02 11.67; Al -4.05 -0.94 11.67; Al 4.05 -0.94 11.67; Ni -4.05 1.53 11.70; Ni 4.05 1.53 11.70; Al -4.05 0.72 -11.90; Al 4.05 0.72 -11.90; Al 0.00 -4.24 -11.90; Ni -4.05 -1.75 -11.90; Ni 4.05 -1.75 -11.90; Ni -2.02 -0.14 12.80; Ni 2.03 -0.14 12.80; Al -2.02 2.37 12.75; Al 2.03 2.37 12.75; Al -2.02 -2.59 12.75; Al 2.03 -2.59 12.75; Ni -6.07 -0.14 12.80; Ni 6.08 -0.14 12.80"}, "run_times": ["relaxations with the learned potential PET-MAD, which propose the guest's sites, 3 runs (128 to 176 atoms): 72 to 224 s each on 16 vCPUs (AMD EPYC, Intel Xeon).", "r²SCAN relaxation, 9 runs (128 to 176 atoms): 86 to 403 s each on 8 vCPUs (AMD EPYC).", "r²SCAN single point, with a search for lower electronic states, in the DFT code, 9 runs (128 to 176 atoms): 30 to 77 s each on one H200.", "PBEsol stresses of the perfect crystal, for its lattice, in the DFT code (2 atoms): 5 s on 16 vCPUs (AMD EPYC).", "PBEsol single point, with a search for lower electronic states, in the DFT code, 3 runs (128 to 176 atoms): 21 to 31 s each on one H200.", "PBEsol single point, with a search for lower electronic states, in the DFT code, 3 runs (128 to 176 atoms): 56 to 456 s each on 16 vCPUs (AMD EPYC).", "RPBE stresses of the perfect crystal, for its lattice, in the DFT code (2 atoms): 7 s on 16 vCPUs (AMD EPYC).", "RPBE single point, with a search for lower electronic states, in the DFT code, 2 runs (128 to 176 atoms): 18 to 26 s each on one H200.", "RPBE single point, with a search for lower electronic states, in the DFT code, 3 runs (128 to 176 atoms): 88 to 394 s each on 16 vCPUs (AMD EPYC).", "r²SCAN relaxation, 4 runs (176 atoms): 11 to 16 s each on one H200.", "RPBE single point, with a search for lower electronic states, in the DFT code (176 atoms): 36 s on one H100."]}